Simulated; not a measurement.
{"formula": "C18H15BrO3", "space_group": "P2_1", "property": "spin–orbit splittings at the band edges", "method": {"name": "r²SCAN with spin–orbit coupling", "program": "dft", "known_error": "In our tests on 11 semiconductors with no atom heavier than tellurium, r²SCAN's split-off energies were typically 5% under the measured ones (in Carrier and Wei, arXiv:cond-mat/0403409), while its gaps are usually too narrow, and its spin splittings have had only one test against measurement (Sakano et al., arXiv:1205.3005)."}, "notes": ["The bands, and so the gap, were made self-consistent with spin–orbit coupling, with no atom moved.", "Coordinates of k are in the reciprocal axes of the conventional cell.", "The remaining notes are on the crystal's structure and ground state.", "In a crystal of molecules, the gap in r²SCAN+rVV10 was typically 35 to 45% narrower than by G₀W₀ in our tests."], "structure": {"cell": {"a": 6.161, "b": 9.113, "c": 13.609, "beta": 101.7}, "sites": [["C", "2a", -0.0032, 0, 0.3707], ["C", "2a", 0.0108, 0.9394, 0.0323], ["C", "2a", 0.0401, 0.2445, 0.6678], ["C", "2a", 0.0802, 0.4172, 0.1743], ["C", "2a", 0.0612, 0.9519, 0.1361], ["C", "2a", 0.1423, 0.8545, 0.9821], ["C", "2a", 0.2069, 0.7434, 0.3495], ["C", "2a", 0.2002, 0.0126, 0.3513], ["C", "2a", 0.2429, 0.8796, 0.1929], ["C", "2a", 0.2754, 0.2547, 0.4381], ["C", "2a", 0.2954, 0.8822, 0.3069], ["C", "2a", 0.3268, 0.7834, 0.0398], ["C", "2a", 0.3227, 0.1509, 0.3691], ["C", "2a", 0.3764, 0.7949, 0.1432], ["C", "2a", 0.3855, 0.3879, 0.4508], ["C", "2a", 0.401, 0.8179, 0.6712], ["C", "2a", 0.4519, 0.9203, 0.6036], ["C", "2a", 0.4882, 0.1841, 0.3156], ["H", "2a", 0.0438, 0.5207, 0.8281], ["H", "2a", 0.0571, 0.5351, 0.1615], ["H", "2a", 0.0947, 0.5868, 0.6019], ["H", "2a", 0.0836, 0.3926, 0.2528], ["H", "2a", 0.1325, 0.4965, 1.0093], ["H", "2a", 0.1533, 0.23, 0.4828], ["H", "2a", 0.2348, 0.3813, 0.1543], ["H", "2a", 0.2597, 0.6435, 0.3173], ["H", "2a", 0.2697, 0.7404, 0.431], ["H", "2a", 0.2781, 0.8435, 0.7155], ["H", "2a", 0.3468, 0.4666, 0.5045], ["H", "2a", 0.366, 1.0245, 0.594], ["H", "2a", 0.4753, 0.881, 0.332], ["H", "2a", 0.4742, 0.6069, 0.7393], ["H", "2a", 0.52, 0.7378, 0.1856], ["O", "2a", 0.1042, 0.8381, 0.8816], ["O", "2a", 0.1334, 0.376, 0.6499], ["O", "2a", 0.1629, 0.1426, 0.6928], ["Br", "2a", 0.4846, 0.1706, 0.0251]], "relaxed_in": "r²SCAN+rVV10", "starting_structure": "a measured one from the Crystallography Open Database"}, "values": {"r²SCAN_gap_without_the_coupling_eV": 2.96, "r²SCAN_gap_with_the_coupling_eV": 2.95, "valence_top_at": "zone-boundary point k = (0.5, 0, 0)", "conduction_bottom_at": "near k = (0.5, 0.25, −0.25)", "valence_spin_splitting_meV": 0, "valence_spin_splitting_coefficient_α_eV_Å": "under 0.05", "conduction_spin_splitting_meV": 0}, "ground_state": {"method": "r²SCAN+rVV10", "program": "dft", "energy_above_hull_meV_per_atom": 229, "magnetic_order": "none"}, "notes_on_the_results": {"notes": ["Without the coupling, neither edge is a threefold level that lies clear of the other bands, so no split-off energy is given.", "Spins at the valence edge: the band's two branches lie within 1 meV of each other. Near the zone-boundary point k = (0.5, 0, 0) they have no splitting that is linear in k, or one with a coefficient under 0.05 eV Å. The fit gives about 0.033, which is too small to be resolved here.", "Spins at the conduction edge: the band's two branches lie within 1 meV of each other. The edge is a valley away from the k-points at which time reversal makes them meet, so it has no linear coefficient.", "The remaining notes are on the crystal's structure and ground state.", "Its volume ends 7% smaller than in the measured structure from which it began. The calculation leaves out thermal and zero-point expansion."]}, "run_times": {"this_property": ["r²SCAN single point, 2 runs (74 atoms): 15 s (16 k-points) and 38 s (48 k-points) on 16 vCPUs (Intel Xeon).", "r²SCAN single point with band energies, 2 runs (74 atoms, 16 k-points): 25 s (bands at 21 k-points) and 36 s (bands at 63 k-points) on 16 vCPUs (AMD EPYC).", "r²SCAN+SOC single point with band energies (74 atoms, 16 k-points, with a search for the band edges over many further k-points): 2.5 min on 16 vCPUs (AMD EPYC).", "Together these used 70 vCPU-minutes."]}}